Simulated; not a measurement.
{"formula": "Ca2Cu3Si5", "space_group": "Ibam", "property": "Bader charges", "method": {"name": "r²SCAN, with Bader's analysis of the density", "program": "our DFT code", "known_error": "In our tests on over 100 crystals, our DFT code's and VASP's mean charges of an element differed by 0.01 e in the median, and by about 0.3 e at most, in perchlorates, where our DFT code's match a calculation with all the electrons."}, "notes": ["Sites are numbered by element in the order of the structure's list, and are given only where an element's atoms differ by 0.05 e or more.", "A Bader charge is not an oxidation state: in a salt it's usually smaller, and in an alloy it also counts how the atoms share the space.", "Our own script averages the atoms' charges, and gives any maximum of the density on a bond between two like atoms of a non-metal or metalloid to those atoms.", "Electrons between the atoms, as in an electride, count as an atom's unless the density has a maximum there."], "structure": {"cell": {"a": 10.187, "b": 11.263, "c": 5.645}, "sites": [["Ca", "8j", 0.2469, 0.3756, 0], ["Cu", "4a", 0, 0, 0.25], ["Cu", "8j", 0.1296, 0.6291, 0], ["Si", "4b", 0.5, 0, 0.25], ["Si", "8g", 0, 0.2447, 0.25], ["Si", "8j", 0.1395, 0.1206, 0]], "relaxed_in": "r²SCAN", "starting_structure": "a calculated one from the Alexandria database"}, "values": {"mean_charges_e": {"Ca": 1.38, "Cu": -0.44, "Si": -0.29}, "charges_of_unlike_sites_e": {"Cu1": -0.22, "Cu2": -0.54, "Si1": -0.18, "Si2": -0.17, "Si3": -0.47}, "mean_basin_volumes_Å3": {"Ca": 12.9, "Cu": 15.3, "Si": 18.1}}, "ground_state": {"method": "r²SCAN", "program": "our DFT code", "energy_above_hull_meV_per_atom": 51, "magnetic_order": "none"}, "notes_on_the_results": {"notes": ["The remaining notes are on the crystal's structure and ground state.", "The crystal's relaxation began in space group C2/c with 20 atoms in the primitive cell, and ended within 0.03 Å of the higher symmetry of space group Ibam."]}, "run_times": {"this_property": ["Our DFT code, r²SCAN single point with Bader charges (20 atoms, 320 k-points): 40 s on 16 vCPUs (Intel Xeon)."]}}